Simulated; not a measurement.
{"formula": "LaY3S6", "space_group": "P2_1/m", "property": "surface energy and band edges", "of": {"face": "(1 0 0)", "terminations": ["S, with Y at 0.55 Å and S at 1.32 Å beneath it as cut", "S, with Y at 0.37 Å and S at 0.81 Å beneath it as cut"]}, "method": {"name": "r²SCAN on a slab, with HSE06 for the band edges that are marked so", "program": "dft", "known_error": "In our tests on ten faces, ionisation energies were on average 0.4 eV off in HSE06 and 0.8 in r²SCAN, and up to 1.1 and 1.7 too low (MgO), and seven faces' affinities 0.3 and 0.4 eV off on average, and up to 0.9 and 1.2; the surface energy is untested."}, "notes": ["Those differ slightly, which adds to the error of any difference between the runs, and can by itself fail a check.", "The cut breaks 8.7 Y–S (2.72 to 2.94 Å) and 4.4 La–S (3.08 Å) bonds per nm², for the two new faces together.", "The slab's two sides differ, so its energy and stress are their means, and any pair of numbers is in the order of the terminations.", "The slab is bare and stoichiometric. A learned potential (PET-OMat) chose its cut and starting positions, from which r²SCAN relaxed it, with its middle held. A reconstruction may have been missed.", "The remaining notes are on the crystal's structure and ground state.", "The gap in r²SCAN is typically 20 to 30% too narrow, by our tests."], "structure": {"cell": {"a": 11.122, "b": 4.021, "c": 11.392, "beta": 108.75}, "sites": [["La", "2e", 0.0506, 0.25, 0.1949], ["Y", "2e", 0.1614, 0.25, 0.5876], ["Y", "2e", 0.4439, 0.25, 0.333], ["Y", "2e", 0.6794, 0.25, 0.0016], ["S", "2e", 0.1196, 0.25, 0.9628], ["S", "2e", 0.3938, 0.25, 0.5571], ["S", "2e", 0.4776, 0.25, 0.1109], ["S", "2e", 0.7315, 0.25, 0.7709], ["S", "2e", 0.8031, 0.25, 0.2514], ["S", "2e", 0.9179, 0.25, 0.5925]], "relaxed_in": "r²SCAN", "starting_structure": "a calculated one from the Materials Project", "slab": {"atoms": 40, "thickness_A": 21.1, "surface_cell": {"a": 4.02, "b": 11.39, "gamma": 90.0}}}, "values": {"mean_surface_energy_J_per_m2": 0.81, "ionisation_energy_eV": [5.31, 5.35], "electron_affinity_eV": [3.9, 3.94], "ionisation_energy_hse06_eV": [5.67, 5.69], "electron_affinity_hse06_eV": [3.79, 3.81], "mean_tensile_surface_stress_averaged_over_directions_N_per_m": 0.0, "outer_atoms_move_out_from_slab_middle_A": [{"S": 0.02}, {"S": 0.15}]}, "ground_state": {"method": "r²SCAN", "program": "dft", "energy_above_hull_meV_per_atom": 0, "magnetic_order": "none"}, "run_times": {"this_property": ["The learned potential PET-OMat, first guess at the structure, which DFT may not use (20 atoms): 7 s on 4 vCPUs (Intel Xeon).", "The learned potential PET-OMat, screening and relaxations of candidate slabs, 3 runs (at most 128 atoms): from 68 s (1 face) to 8.3 min (13 faces) on 16 vCPUs, summing to 12 min.", "r²SCAN relaxation in a fixed cell (60 atoms, 4 k-points, cell with vacuum, 5 steps): 94 s on 4 vCPUs (Intel Xeon 6975P-C).", "r²SCAN relaxation in a fixed cell, 5 runs (cell with vacuum): from 13 s (20 atoms, 8 k-points, 6 steps) to 1.9 min (100 atoms, 4 k-points, 7 steps) on 16 vCPUs (AMD EPYC), summing to 3.5 min.", "r²SCAN single point, 7 runs: from 9 s (20 atoms, 70 k-points) to 57 s (100 atoms, 7 k-points, cell with vacuum) on 16 vCPUs (AMD EPYC), summing to 2.7 min.", "r²SCAN single point, 7 runs (20 atoms): from 13 s (35 k-points) to 40 s (10 k-points, cell with vacuum) on 4 vCPUs, summing to 2.8 min.", "r²SCAN single point with band energies, 3 runs (cell with vacuum): from 36 s (40 atoms, 10 k-points, bands at 21 k-points) to 2.2 min (100 atoms, 7 k-points, bands at 15 k-points) on 16 vCPUs (AMD EPYC), summing to 3.6 min.", "r²SCAN single point with band energies, 2 runs (20 atoms, bands at 1 k-point): 14 s (18 k-points) and 16 s (36 k-points) on 4 vCPUs (AMD EPYC).", "HSE06 single point (20 atoms, 36 k-points): 23 s on 32 vCPUs (AMD EPYC).", "HSE06 single point, 3 runs (cell with vacuum): from 2.8 min (20 atoms, 6 k-points) to 75 min (60 atoms, 4 k-points) on 16 vCPUs (AMD EPYC), summing to 80 min.", "Together these used 28 vCPU-hours.", "These runs were for 3 cuts of its faces together."]}}